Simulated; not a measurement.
{"formula": "K4LiPu3O12", "space_group": "P1", "property": "relaxed structure and formation energy", "method": {"name": "r²SCAN+U (U = 1 eV on Pu)", "program": "dft", "known_error": "On 18 oxides and halides of Np and Pu in our tests, each left out of the fit of its elements' energies, it missed measured formation enthalpies by 0.04 eV per atom on average, but, partly against estimated enthalpies, it put some halides 0.05 to 0.27 too low."}, "notes": ["A learned potential took the relaxation's first steps, and DFT finished it. No distortion of lower symmetry was looked for, except any that an order of spins or orbitals brings, so the crystal may be unstable against one.", "The values with spin–orbit coupling rest on a further run, with no atom moved and the spins started along c. All the others leave it out.", "The hull is built from a list of measured and predicted phases of these elements, in the same method. Most of those were relaxed by a learned potential and then loosely by DFT, which in a few left the potential's cell as it was.", "The energies of the metals with a U, and of O₂, F₂ and Cl₂, each have a shift that is fitted to measured formation enthalpies.", "The density takes Pu's mass number as 244.", "A label such as K1 counts that element's sites, in the structure's order.", "The formation energy is relative to bcc K, bcc Li, Pu's fitted energy and O₂'s fitted energy.", "The moments on plutonium are the spins alone, without the orbital moment, which opposes the spin and is usually as large or larger. The real moments on plutonium, and their order, may be quite different, or they may vanish.", "Plutonium has no stable isotope, so this crystal is radioactive.", "The formation energy isn't corrected for spin–orbit coupling.", "In our tests on NpO₂ and PuO₂, the gap in r²SCAN+U was 0.9 to 1.4 eV too narrow (against the measured gaps in McCleskey et al., J. Appl. Phys. 113, 013515, 2013).", "r²SCAN+U can choose the wrong magnetic order, or give one to a crystal that really has none.", "With a U, an order of the f orbitals can distort a crystal far more than it really does."], "caution": "Some of these results are doubtful; see the notes after them.", "values": {"formation_energy_eV_per_atom": -2.452, "energy_above_hull_meV_per_atom": 8, "band_gap_eV": 1.19, "density_g_per_cm3": 5.88, "volume_Å3_per_atom": 15.35, "magnetic_order": "ferromagnetic", "kind_of_order_is_decided_in_this_method": true, "net_moment_μB_per_formula_unit": 5.0, "band_gap_with_spin_orbit_eV": 1.11, "dimensions_of_bonding": 3, "is_polar": true, "nearest_neighbours_Å": {"Pu–O": 1.84, "Li–O": 2.01, "K–O": 2.79}, "neighbours": {"K1, K2, K3 and K4": "12 O at 2.79 to 3.25 Å [KO₁₂ cuboctahedron]", "Li": "3 O (1 at 2.01 and 2 at 2.04 Å) [LiO₃, with angles of 105, 106 and 107°]", "Pu1 and Pu3": "6 O (2 at 1.84 to 1.87 and 4 at 2.13 to 2.20 Å, the nearest two 179 to 180° apart) [PuO₆ octahedron, uneven bonds]", "Pu2": "6 O (1 at 1.86, 1 at 1.89 and 4 at 2.06 Å) [PuO₆ octahedron, uneven bonds]", "O1, O8 and O9": "1 Pu at 1.84 to 1.86 Å and 4 K at 2.79 to 3.18 Å", "O2, O3, O6, O7, O10 and O11": "2 Pu at 2.06 to 2.20 Å (169 to 179° apart) and 4 K at 2.86 to 3.19 Å", "O4, O5 and O12": "1 Pu at 1.87 to 1.89 Å, 1 Li at 2.01 to 2.04 Å and 4 K at 2.93 to 3.25 Å"}, "shortest_distances_of_other_pairs_Å": {"K–Li": 3.29, "K–Pu": 3.64, "Li–Pu": 3.86}, "lowest_mixture_of_other_formulas": [{"formula": "K2Pu2O7", "space_group": "P-1", "share_of_atoms": 0.513, "formation_energy_eV_per_atom": -2.598, "structure_is_by_analogy": true}, {"formula": "K2PuO4", "space_group": "I4/mmm", "share_of_atoms": 0.327, "formation_energy_eV_per_atom": -2.456, "structure_is_from": "the Materials Project"}, {"formula": "Li5PuO6", "space_group": "C2/m", "share_of_atoms": 0.12, "formation_energy_eV_per_atom": -2.348, "structure_is_from": "Alexandria"}, {"formula": "KO2", "space_group": "Immm", "share_of_atoms": 0.04, "formation_energy_eV_per_atom": -1.043, "structure_is_by_analogy": true}], "energy_above_that_mixture_meV_per_atom": 8}, "structure": {"cell": {"a": 7.342, "b": 7.348, "c": 7.349, "alpha": 109.52, "beta": 108.98, "gamma": 109.44}, "sites": [["K", "1a", 0, 0, 0], ["K", "1a", 0.0011, 0.509, 0.4902], ["K", "1a", 0.51, 0.9984, 0.4902], ["K", "1a", 0.5318, 0.5301, 0.019], ["Li", "1a", 0.0843, 0.0833, 0.5794], ["Pu", "1a", 0.0059, 0.4979, 0.9898], ["Pu", "1a", 0.4989, 0.0046, 0.9897], ["Pu", "1a", 0.4991, 0.498, 0.4966], ["O", "1a", 0.0208, 0.7316, 0.203], ["O", "1a", 0.252, 0.4997, 0.245], ["O", "1a", 0.2584, 0.7375, 0.9658], ["O", "1a", 0.2798, 0.0088, 0.7692], ["O", "1a", 0.2825, 0.3014, 0.5219], ["O", "1a", 0.4739, 0.2196, 0.233], ["O", "1a", 0.5238, 0.7836, 0.7508], ["O", "1a", 0.7139, 0.6937, 0.4754], ["O", "1a", 0.7153, 0.0026, 0.2075], ["O", "1a", 0.7445, 0.2663, 0.0133], ["O", "1a", 0.7518, 0.4947, 0.7401], ["O", "1a", 0.9931, 0.2614, 0.7743]], "relaxed_in": "r²SCAN+U (U = 1 eV on Pu)", "before_relaxation": {"source": "a calculated one from the Alexandria database", "space_group": "Im-3m", "cell": {"a": 8.535}, "sites": [["K", "8c", 0.25, 0.25, 0.25], ["Li", "2a", 0, 0, 0], ["Pu", "6b", 0, 0.5, 0.5], ["O", "12d", 0.25, 0, 0.5], ["O", "12e", 0.2778, 0, 0]]}}, "notes_on_the_results": {"notes": ["The crystal's relaxation began in space group Im-3m with 20 atoms in the primitive cell, and didn't keep that symmetry.", "Through its 3 O, Li shares corners with 3 Pu. Through its 6 O, each Pu shares corners with 1 Li and 4 Pu (Pu–O–Pu 169 to 179°). That count leaves out K.", "Another structure of this formula, one from Alexandria in space group I4/mmm, lies 2 meV per atom above the crystal, which counts as a tie, and has nearly the same volume.", "Occupations of the f shells' natural orbitals, out of 1 for each spin, with U = 1 eV on Pu: Pu3, majority 0.99, 0.97, 0.61, 0.32, 0.29, 0.23, 0.18 and minority 0.47, 0.24, 0.22, 0.15 × 2, 0.07, 0.00; Pu2, majority 0.99, 0.59, 0.46, 0.45, 0.26 × 2, 0.20 and minority 0.49, 0.30 × 2, 0.21 × 2, 0.17, 0.00; Pu1, majority 0.99, 0.97, 0.61, 0.32, 0.29, 0.23, 0.18 and minority 0.47, 0.24, 0.22, 0.15 × 2, 0.07, 0.00. These 5f orbitals are found without spin–orbit coupling, which would mix them, so the real states are combinations of them.", "The electrons with a U may settle in several states, and this is the lowest that a search found in this cell. The orbitals with a U have less symmetry than the starting structure, and the atoms were free to follow.", "Whether the band gap is direct is left open, since the calculated cell is nearly 2 copies of a smaller one, whose bands it folds together."]}, "run_times": {"relaxation_and_ground_state": ["The learned potential PET-OMat, first guess at the structure, which DFT may not use (20 atoms): 8 s on 4 vCPUs (AMD EPYC).", "r²SCAN+U single point, 6 runs (20 atoms): from 43 s (32 k-points, spin-polarised) to 2.3 min (3×3×3 k-mesh, spin-polarised) on 4 vCPUs (Intel Xeon), summing to 6.7 min.", "r²SCAN+U single point, 65 runs (spin-polarised): from 11 s (20 atoms, 3×3×3 k-mesh, light settings) to 16 min (40 atoms, 75 k-points) on 16 vCPUs, summing to 1.7 h.", "r²SCAN+U single point (80 atoms, 40 k-points, spin-polarised): 20 min on 32 vCPUs (Intel Xeon).", "r²SCAN+U search for the lowest filling of the orbitals, 4 runs (spin-polarised, light settings): from 2.2 min (40 atoms, 4 k-points) to 16 min (20 atoms, 2×2×2 k-mesh) on 4 vCPUs (Intel Xeon), summing to 26 min.", "r²SCAN+U relaxation, 11 runs (spin-polarised): from 35 s (20 atoms, 5×5×5 k-mesh, 3 steps) to 62 min (40 atoms, 18 k-points, 21 steps) on 16 vCPUs, summing to 4.3 h.", "r²SCAN+U relaxation, 2 runs (spin-polarised): 28 min (40 atoms, 75 k-points, 2 steps) and 28 min (80 atoms, 40 k-points, 4 steps) on 32 vCPUs (Intel Xeon).", "r²SCAN+U relaxation, with its SCF unconverged, 3 runs (spin-polarised): from 2.7 min (20 atoms, 3×3×3 k-mesh) to 51 min (40 atoms, 18 k-points, 22 steps) on 16 vCPUs (Intel Xeon), summing to 79 min.", "r²SCAN+U relaxation, unconverged (40 atoms, 18 k-points, spin-polarised, 30 steps): 83 min on 32 vCPUs (Intel Xeon).", "r²SCAN+U single point with band energies, 4 runs (20 atoms, spin-polarised): from 44 s (3×3×3 k-mesh, bands at 19 k-points) to 2.9 min (5×5×5 k-mesh, bands at 155 k-points) on 16 vCPUs (Intel Xeon), summing to 7.6 min.", "r²SCAN+U+SOC single point with band energies (20 atoms, 3×3×3 k-mesh, bands at 19 k-points): 6.7 min on 16 vCPUs (Intel Xeon).", "Together these used 207 vCPU-hours."]}}